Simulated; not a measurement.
{"formula": "Rb2Mn(SO4)2·6H2O", "space_group": "P2_1/c", "property": "electric field gradients and quadrupole couplings", "method": {"name": "r²SCAN+U (U = 1.7 eV on Mn)", "program": "dft", "known_error": "In our tests on 74 crystals, none a known magnet or with a U, 83 quadrupole couplings lay typically 10% from the measured ones, but small ones can be far off, and in four salts with nearly degenerate d orbitals Fe's Mössbauer splittings were mostly 1.6 to 3 times too large."}, "notes": ["The gradients are for atoms at rest. Vzz is the tensor's principal value of largest size. A coupling is the size of eQVzz/h, for the isotope's tabulated quadrupole moment Q (Stone, IAEA, INDC(NDS)-0833, 2021). A site's number counts its element's sites in the structure's order.", "The gradients are those of the magnetic state, whose order, uneven filling of the orbitals or slight distortion can give a site a gradient or an asymmetry that the structure's symmetry forbids. Where it makes a site's atoms differ, the largest is given. An NQR line leaves out the hyperfine field of that order, which would split it.", "Our tests had no ²H. Where water or a CH₃, NH₃ or NH₄ group turns, a measured coupling is an average, and can be far smaller.", "The remaining notes are on the crystal's structure and ground state.", "In our tests on oxides of divalent Mn or Ni, the gap in r²SCAN with a U was mostly too narrow, by up to 1.8 eV.", "r²SCAN+U can choose the wrong magnetic order, or give one to a crystal that really has none."], "caution": "Some of these results are doubtful; see the notes after them.", "structure": {"cell": {"a": 6.265, "b": 12.537, "c": 9.226, "beta": 105.67}, "sites": [["Rb", "4e", 0.3472, 0.1507, 0.6337], ["Mn", "2a", 0, 0, 0], ["H", "4e", 0.0168, 0.6913, 0.6542], ["H", "4e", 0.0781, 0.6024, 0.7788], ["H", "4e", 0.0921, 0.1285, 0.2515], ["H", "4e", 0.3227, 0.0961, 0.2233], ["H", "4e", 0.3316, 0.6478, 0.5242], ["H", "4e", 0.349, 0.5649, 0.4015], ["S", "4e", 0.272, 0.6363, 0.0948], ["O", "4e", 0.0172, 0.1177, 0.823], ["O", "4e", 0.0594, 0.6745, 0.1192], ["O", "4e", 0.1683, 0.1157, 0.1735], ["O", "4e", 0.2298, 0.572, 0.9559], ["O", "4e", 0.3086, 0.572, 0.4966], ["O", "4e", 0.3918, 0.5689, 0.224], ["O", "4e", 0.4148, 0.7291, 0.0852]], "relaxed_in": "r²SCAN+U (U = 1.7 eV on Mn)", "starting_structure": "a measured one from the Crystallography Open Database"}, "values": {"sites": {"Rb": {"Vzz_1e21_V_per_m2": 1.62, "asymmetry": 0.56, "isotope": "87Rb", "quadrupole_coupling_size_MHz": 5.23, "highest_NQR_line_MHz": 2.74}, "Mn": {"Vzz_1e21_V_per_m2": -2.82, "asymmetry": 0.55, "Vzz_axis": "at 14° to its shortest bond (to O)", "isotope": "55Mn", "quadrupole_coupling_size_MHz": 22.5, "highest_NQR_line_MHz": 6.42}, "H1": {"Vzz_1e21_V_per_m2": 3.3, "asymmetry": 0.11, "isotope": "2H", "quadrupole_coupling_size_MHz": 0.228, "highest_NQR_line_MHz": 0.177}, "H2": {"Vzz_1e21_V_per_m2": 3.14, "asymmetry": 0.11, "isotope": "2H", "quadrupole_coupling_size_MHz": 0.217, "highest_NQR_line_MHz": 0.169}, "H3": {"Vzz_1e21_V_per_m2": 3.48, "asymmetry": 0.11, "isotope": "2H", "quadrupole_coupling_size_MHz": 0.241, "highest_NQR_line_MHz": 0.187}, "H4": {"Vzz_1e21_V_per_m2": 3.3, "asymmetry": 0.12, "isotope": "2H", "quadrupole_coupling_size_MHz": 0.228, "highest_NQR_line_MHz": 0.177}, "H5": {"Vzz_1e21_V_per_m2": 3.22, "asymmetry": 0.13, "isotope": "2H", "quadrupole_coupling_size_MHz": 0.222, "highest_NQR_line_MHz": 0.174}, "H6": {"Vzz_1e21_V_per_m2": 3.38, "asymmetry": 0.13, "isotope": "2H", "quadrupole_coupling_size_MHz": 0.234, "highest_NQR_line_MHz": 0.183}, "S": {"Vzz_1e21_V_per_m2": -0.69, "asymmetry": 0.58, "isotope": "33S", "quadrupole_coupling_size_MHz": 1.16, "highest_NQR_line_MHz": 0.612}, "O1": {"Vzz_1e21_V_per_m2": -12.5, "asymmetry": 0.8, "isotope": "17O", "quadrupole_coupling_size_MHz": 7.72, "highest_NQR_line_MHz": 2.11}, "O2": {"Vzz_1e21_V_per_m2": 13.7, "asymmetry": 0.09, "isotope": "17O", "quadrupole_coupling_size_MHz": 8.48, "highest_NQR_line_MHz": 2.54}, "O3": {"Vzz_1e21_V_per_m2": -12.7, "asymmetry": 0.84, "isotope": "17O", "quadrupole_coupling_size_MHz": 7.84, "highest_NQR_line_MHz": 2.13}, "O4": {"Vzz_1e21_V_per_m2": 13.4, "asymmetry": 0.08, "isotope": "17O", "quadrupole_coupling_size_MHz": 8.31, "highest_NQR_line_MHz": 2.49}, "O5": {"Vzz_1e21_V_per_m2": -12.9, "asymmetry": 0.73, "isotope": "17O", "quadrupole_coupling_size_MHz": 7.96, "highest_NQR_line_MHz": 2.2}, "O6": {"Vzz_1e21_V_per_m2": 13.5, "asymmetry": 0.12, "isotope": "17O", "quadrupole_coupling_size_MHz": 8.36, "highest_NQR_line_MHz": 2.5}, "O7": {"Vzz_1e21_V_per_m2": 13.4, "asymmetry": 0.08, "isotope": "17O", "quadrupole_coupling_size_MHz": 8.3, "highest_NQR_line_MHz": 2.49}}}, "ground_state": {"method": "r²SCAN+U", "program": "dft", "energy_above_hull_meV_per_atom": 0, "magnetic_order": "ferromagnetic", "kind_of_order_is_decided_in_this_method": false}, "notes_on_the_results": {"notes": ["By Löwdin's projections, Mn's d orbitals hold 5.19 electrons, and dxy + dx²−y² − (dxz + dyz)/2 − dz² is −0.01, with z along the axis of Vzz. These counts move charge from anions to cations, so they compare only between sites with like neighbours, and to about 0.03 electron. A positive imbalance makes Vzz more positive, but uneven p orbitals, which aren't counted, often outweigh it.", "Where the asymmetry is near 1, Vzz's sign and axis say little.", "The remaining notes are on the crystal's structure and ground state.", "The magnetic order is undecided, since the lowest states are too close to rank with confidence.", "The gap depends on the order: in r²SCAN+U and on the same k-points, another state, with opposed spins and no net moment, has a gap that is 0.07 eV wider."]}, "run_times": {"this_property": ["r²SCAN+U single point with electric field gradients (62 atoms, 63 k-points, spin-polarised): 85 s on 16 vCPUs (AMD EPYC).", "r²SCAN+U single point (62 atoms, 63 k-points, spin-polarised): 92 s on 16 vCPUs (AMD EPYC).", "Together these used 47 vCPU-minutes."]}}